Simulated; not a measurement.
{"material": "amorphous Sn₅₆Si₂₃In₂₁ oxide", "nominal_atomic_percent": {"In": 7.25, "O": 65.46, "Si": 7.94, "Sn": 19.34}, "how_its_cells_were_made": "The learned potential PET-MAD-S 1.6 cooled 6 melts of about 100 atoms (starting temperature 3100 to 4100 K) at 69 to 89 K/ps, with its pressure corrected to DFT's, to 45% of their starting temperature, and then to 300 K in a few ps. VASP, in r²SCAN+rVV10 without spin, then relaxed each glass's atoms and volume at 0 K. Springs kept the hot anions from pairing. So fast a quench leaves more disorder than a real glass has, and the composition may really crystallise or unmix.", "cell": "Number 5 of 6. One cell's values scatter about the glass's.", "atoms_in_the_cell": {"In": 6, "O": 63, "Si": 8, "Sn": 19}, "structure": {"method": "A learned potential's quench, last relaxed in r²SCAN+rVV10 by our DFT code.", "cubic_cell_side_angstrom": 10.691, "positions_angstrom": {"In": [[7.22, 8.7, 2.26], [10.08, 3.83, 10.27], [7.7, 4.78, 1.5], [2.67, 0.96, 0.3], [2.42, 3.66, 8.92], [8.46, 10.46, 4.63]], "O": [[3.05, 7.97, 7.82], [1.03, 7.66, 2.34], [4.06, 2.35, 8.92], [0.73, 1.83, 7.55], [7.5, 9.83, 0.27], [10.19, 6.28, 4.07], [5.81, 2.4, 4.3], [3.9, 0.49, 7.1], [8.09, 8.1, 8.97], [1.38, 10.66, 9.37], [5.31, 7.94, 9.79], [3.59, 5.7, 9.04], [4.38, 0.42, 3.59], [4.94, 1.3, 0.56], [5.66, 2.24, 6.79], [9.05, 9.22, 3.05], [0.64, 7.27, 6.51], [8.37, 4.5, 3.41], [9.33, 3.35, 8.09], [8.92, 2.88, 1.02], [9.99, 9.64, 8.03], [4.1, 5.77, 6.14], [0.64, 9.41, 4.23], [3.23, 3.26, 0.4], [7.51, 6.93, 1.26], [4.53, 7.78, 1.77], [10.19, 8.7, 0.48], [8.33, 8.69, 5.99], [2.0, 5.39, 4.57], [8.28, 5.13, 9.99], [3.2, 3.3, 5.88], [6.35, 5.92, 8.27], [6.6, 3.09, 9.12], [1.84, 1.11, 4.62], [10.08, 5.31, 1.32], [5.56, 5.35, 0.2], [6.26, 3.23, 1.6], [9.95, 2.33, 3.4], [3.67, 10.09, 9.9], [1.05, 2.31, 10.03], [10.19, 0.55, 5.55], [10.15, 4.05, 5.37], [1.58, 9.87, 6.55], [6.58, 9.34, 4.29], [5.57, 10.0, 1.81], [7.25, 4.08, 6.06], [1.07, 5.0, 9.82], [2.97, 5.49, 1.67], [7.05, 6.78, 4.68], [3.05, 8.27, 4.35], [1.85, 4.86, 7.24], [7.82, 1.0, 2.71], [2.2, 10.26, 1.82], [10.21, 0.57, 1.46], [2.14, 7.44, 10.37], [5.73, 8.24, 6.61], [8.0, 1.63, 5.72], [3.69, 3.03, 2.89], [9.54, 0.99, 9.51], [6.02, 0.38, 8.72], [10.55, 7.07, 9.1], [8.74, 5.99, 7.04], [1.25, 3.55, 2.18]], "Si": [[2.78, 3.92, 1.89], [6.84, 8.19, 5.45], [0.36, 1.18, 9.0], [4.99, 1.36, 7.94], [2.81, 4.87, 5.87], [6.69, 2.6, 5.64], [9.24, 1.7, 2.11], [1.01, 10.61, 5.29]], "Sn": [[5.6, 10.04, 10.37], [4.74, 6.87, 7.63], [10.48, 4.31, 3.28], [0.19, 9.54, 2.21], [7.67, 4.43, 8.11], [5.85, 1.4, 2.43], [9.88, 2.39, 6.37], [3.9, 6.62, 0.31], [9.11, 9.73, 9.79], [9.54, 7.82, 7.44], [7.01, 6.8, 10.01], [1.63, 6.57, 8.38], [3.59, 1.96, 4.57], [2.75, 9.91, 8.08], [5.28, 3.28, 10.53], [1.26, 7.32, 4.47], [3.73, 9.27, 2.8], [0.42, 6.84, 0.52], [8.54, 5.53, 5.1]]}}, "density": {"method": "The volume that VASP's r²SCAN+rVV10 gave after the learned potential's quench.", "known_error": "It was 4% from the measured density (root mean square) in 45 oxide glasses and dense films.", "g_per_cm3": 5.68}, "thermal_conductivity": {"method": "Calculated by the harmonic theory of Allen and Feldman, in r²SCAN+rVV10 without spin, by our plane-wave PAW DFT code. That relaxed the cell's atoms again at its volume, to 0.003 eV/Å, and found its force constants by perturbation theory, at 500 eV and Γ. They were interpolated to 4×4×4 wavevectors, with the long-ranged forces of the Born charges. A mode's diffusivity sums its couplings to the others by the heat flux, and we gave that sum's delta function a Gaussian's standard deviation of 1.2 meV, which is four spacings of the lower half of the modes. The modes have Bose–Einstein statistics, and the structure is frozen at every temperature. Anharmonicity, the long free paths of sound waves, any electrons' heat and a film's interfaces are left out.", "known_error": "It usually reads low, and it failed its check on films. For about 55 bulk oxide glasses at room temperature, it gave a median 0.8 of the measured value, and 0.65 to 1.1 for eight in ten. About a quarter of those were measured as diffusivities, which we multiplied by our own heat capacities. For 19 oxide and nitride films the median was 0.8 too, but that range was 0.5 to 1.6, and it predicted the changes between one laboratory's films no better than assuming none. In–Zn and In–Ga–Zn oxides read 0.45 to 0.75, and no oxide of Hf or Zr could be checked. Other temperatures are nearly unchecked, and the cold values can be much lower still, as Si₃N₄'s was at 100 K.", "at_300_k_w_per_m_k": 0.697, "along_x_y_and_z_at_300_k_w_per_m_k": [0.693, 0.7, 0.699], "by_temperature_w_per_m_k": {"100 K": 0.401, "150 K": 0.523, "200 K": 0.604, "250 K": 0.659, "300 K": 0.697, "400 K": 0.745, "500 K": 0.772, "600 K": 0.789}}, "dielectric_response": {"method": "Perturbation theory in r²SCAN+rVV10 by our DFT code, on a shifted 2×2×2 mesh, with the ions' part from the harmonic modes at Γ. One soft mode can dominate that part in a cell.", "known_error": "These weren't themselves checked against measurements. In 356 oxide cells both constants were a median 2% above those of a method in VASP, whose static constant erred by about 25% against measured oxides. That one was 1.6 to 1.8 times too high for five of nine films with much La or Zr, and only 0.4 to 0.6 of the four highest measured constants, those of Nb₂O₅, SrTa₂O₆, LaLuO₃ and a bismuth borate.", "electronic_dielectric_constant": 3.78, "static_dielectric_constant": 12.5, "mean_born_charges_e": {"In": 3.42, "O": -1.98, "Si": 3.4, "Sn": 4.05}}, "run_times": ["r²SCAN+rVV10 relaxation, perturbation theory with a field and Allen–Feldman sums in our DFT code (96 atoms): 655 s on 16 vCPUs (AMD EPYC)."]}